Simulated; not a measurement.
{"formula": "Cu2InGaS4", "space_group": "I-4", "property": "piezoelectric response", "method": {"name": "r²SCAN, from the Berry phases and stresses of strained cells, the Born charges and the vibrations at Γ, at 0 K", "program": "dft", "known_error": "In our tests of r²SCAN on three crystals like wurtzite, d₃₃ was 2 to 20% from the measured one, and a soft crystal's coefficients, or those whose electrons' and atoms' parts largely cancel, can be much further off."}, "notes": ["The coefficients are the independent ones of one domain, in Voigt's notation, with x along a and y in the plane of a and b. e is for a held strain, and d for a free crystal.", "The remaining notes are on the crystal's structure and ground state.", "r²SCAN puts Cu's and Ag's filled d levels too high, so such a compound's gap is typically 0.6 to 1.1 eV too narrow, and can close."], "caution": "Some of these results are doubtful; see the notes after them.", "values": {"largest_longitudinal_e_C_per_m2": 0.22, "largest_longitudinal_d_pC_per_N": 2.5, "largest_shear_d_pC_per_N": 5.0, "size_of_hydrostatic_d_pC_per_N": 0.0, "largest_longitudinal_g_mV_m_per_N": 26.3, "largest_thickness_coupling_k2_percent": 0.4, "largest_shear_thickness_coupling_k2_percent": 0.9, "largest_clamped_film_e31f_C_per_m2": 0.22, "largest_harvesting_figure_GPa": 0.5, "e_C_per_m2": {"e14": -0.18, "e15": 0.0, "e31": -0.02, "e36": -0.22}, "d_pC_per_N": {"d14": -4.0, "d15": -0.1, "d31": -0.6, "d36": -4.9}, "elastic_constants_GPa": {"C11": 104, "C12": 64.9, "C13": 67.0, "C33": 107, "C44": 45.1, "C66": 44.5, "C16": -0.7}}, "structure": {"cell": {"a": 5.416, "c": 10.839}, "sites": [["Cu", "2a", 0, 0, 0], ["Cu", "2c", 0, 0.5, 0.25], ["In", "2b", 0, 0, 0.5], ["Ga", "2d", 0, 0.5, 0.75], ["S", "8g", 0.2342, 0.2363, 0.8685]], "relaxed_in": "r²SCAN", "starting_structure": "a calculated one from the Open Quantum Materials Database"}, "ground_state": {"method": "r²SCAN", "program": "dft", "energy_above_hull_meV_per_atom": 4, "magnetic_order": "none"}, "notes_on_the_results": {"notes": ["The longitudinal e is largest in size along (x, y, z) = (0.58, 0.58, 0.58), at −0.22 C/m². Of that, +0.72 comes from the electrons with the atoms held, and −0.94 from the atoms' shifts.", "A plate's most nearly longitudinal thickness vibration has a coupling k² of up to 0.4%, with the plate's normal along (x, y, z) = (0.60, 0.56, 0.57). Along it, the static permittivity with the cell held is 10.6, and the stiffness against stretching is 139 GPa. A shear thickness vibration's k² is up to 0.9%, with the normal along (x, y, z) = (0.02, 0.71, 0.70).", "In a film that its substrate holds in the plane, the transverse coefficient e₃₁,f, which is the charge on its faces for a stretch in the plane, is up to 0.22 C/m² in size, with the film's normal along c. The harvesting figure e₃₁,f²/ε is up to 0.5 GPa, with the normal along c, where the film's relative permittivity is 11.0.", "In size, the largest longitudinal d is 2.5 pC/N, along (x, y, z) = (0.61, 0.55, 0.58). The largest voltage coefficient g of a plate with electrodes on its faces, which is d over the free crystal's permittivity, both along its normal, is 26.3 mV m/N, along (x, y, z) = (0.61, 0.55, 0.57). The largest shear coefficient of any cut is 5.0 pC/N in size, with the field along c, and the shear in the plane normal to the field. The crystal isn't polar, so an equal pressure on all sides gives no polarisation.", "The electrons' and the atoms' parts largely cancel, so e and the figures that follow from it are rough."]}, "run_times": {"this_property": ["r²SCAN DFPT Γ-point phonons, permittivity and Born charges with their ground state (8 atoms, 245 k-points, 960-point k-mesh for the field's response in a reduced basis): 10 min on 16 vCPUs (AMD EPYC).", "r²SCAN single point with Berry-phase polarisation (8 atoms, 9×9×9 k-mesh): 78 s on 4 vCPUs (Intel Xeon).", "r²SCAN single point with Berry-phase polarisation, 4 runs (8 atoms, 9×9×9 k-mesh): 27 s to 1.8 min each on 16 vCPUs, summing to 3.9 min.", "Together these used 3.9 vCPU-hours."]}}